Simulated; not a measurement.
{"formula": "IrS2", "space_group": "Pnma", "property": "relaxed structure and ground state", "method": {"name": "revPBE+D3", "program": "dft", "in_general": "The crystal is relaxed with density functional theory in a plane-wave PAW code, using revPBE+D3, with spin. That is revPBE, a GGA functional, with the D3(BJ) correction for dispersion forces. DFT starts from a learned potential's guess (PET-MAD or PET-OMat) where that lies near the starting structure, and from the starting structure too where the guess goes far. A few collinear magnetic orders are tried wherever a moment survives, and the relaxation keeps the starting symmetry unless such an order lowers it. All this is at 0 K, for perfectly ordered crystals, without zero-point energy, spin–orbit coupling or a Hubbard U."}, "values": {"volume_Å3_per_atom": 16.26, "density_g_per_cm3": 8.73, "formation_energy_eV_per_atom": -0.502, "band_gap_eV": 0.55, "least_direct_gap_eV": 0.66, "magnetic_order": "none"}, "structure": {"cell": {"a": 19.641, "b": 3.558, "c": 5.583}, "sites": [["Ir", "4c", 0.0772, 0.25, 0.0787], ["Ir", "4c", 0.3043, 0.25, 0.0668], ["S", "4c", 0.1219, 0.25, 0.4631], ["S", "4c", 0.2637, 0.25, 0.6845], ["S", "4c", 0.3588, 0.25, 0.4439], ["S", "4c", 0.4929, 0.25, 0.7307]], "relaxed_in": "revPBE+D3", "starting_structure": "a measured one from the Crystallography Open Database", "before_relaxation": {"space_group": "Pnma", "cell": {"a": 19.791, "b": 3.567, "c": 5.624}, "sites": [["Ir", "4c", 0.0769, 0.25, 0.076], ["Ir", "4c", 0.3038, 0.25, 0.0599], ["S", "4c", 0.1247, 0.25, 0.4531], ["S", "4c", 0.2631, 0.25, 0.672], ["S", "4c", 0.3585, 0.25, 0.4388], ["S", "4c", 0.4908, 0.25, 0.727]]}}, "measured": ["Measured at an unlisted temperature: a = 19.791 Å, b = 3.567 Å and c = 5.624 Å (Jobic et al., Journal of Solid State Chemistry 89, 315, 1990; COD 1538595). The relaxed volume is 1.7% smaller. In the measured cell, the relaxed fractional coordinates put every atom within 0.08 Å of its measured place."], "notes_on_the_results": {"notes": ["Relaxed IrS₂: space group Pnma, 24 atoms in the primitive cell, 16.26 Å³ per atom, 8.73 g/cm³", "Neighbours: Ir1 has 6 S at 2.30 to 2.40 Å [IrS₆ octahedron, angles 82 to 101°]. Ir2 has 6 S at 2.28 to 2.37 Å [IrS₆ octahedron, angles 81 to 100°]. S1 has 3 Ir (1 at 2.32 and 2 at 2.37 Å). S2 has 3 Ir (1 at 2.28 and 2 at 2.32 Å) and 1 S at 2.30 Å. S3 has 1 S at 2.30 Å and 3 Ir (2 at 2.30 and 1 at 2.36 Å). S4 has 3 Ir (1 at 2.39 and 2 at 2.40 Å). The shortest Ir–Ir distance is 3.56 Å.", "Formation energy: −0.502 eV per atom, from fcc Ir (space group Fm-3m) and orthorhombic S₈ (space group Fddd).", "Magnetism: no moments survive from a start with parallel spins.", "Band gap (revPBE+D3): 0.55 eV, indirect, from a point near k = (0.01, 0.15, 0.15) to a point near k = (0, 0, 0.1). At their nearest, the two edges' k-points lie 0.27 Å⁻¹ apart. The least direct gap is 0.66 eV, at a point near k = (0, 0, 0.1). Here k is in the reciprocal axes of the conventional cell."]}, "run_times": {"this_calculation": ["revPBE+D3 single point, 3 runs (24 atoms): from 32 s (128 k-points) to 41 s (96 k-points) on 4 vCPUs (Intel Xeon), summing to 1.8 min.", "revPBE+D3 relaxation (24 atoms, 48 k-points, 8 steps): 47 s on 16 vCPUs (Intel Xeon).", "revPBE+D3 single point with band energies, 4 runs (24 atoms, 60 k-points): from 7 s (bands at 33 k-points) to 22 s (bands at 83 k-points) on 16 vCPUs, summing to 49 s.", "s-dftd3, D3 dispersion energies at several volumes (24 atoms): 1 s on 4 vCPUs (AMD EPYC).", "Together these used 33 vCPU-minutes."]}}